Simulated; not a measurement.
{"formula": "Sr2Ca2P2O", "space_group": "I4/mmm", "property": "surface energy and band edges", "of": {"face": "(1 0 1)", "terminations": ["CaO, with Sr at 0.75 Å beneath it as cut", "Sr, with P at 0.87 Å beneath it as cut"]}, "method": {"name": "r²SCAN on a slab, with HSE06 for the band edges that are marked so", "program": "dft", "known_error": "In our tests on ten faces, ionisation energies were on average 0.4 eV off in HSE06 and 0.8 in r²SCAN, and up to 1.1 and 1.7 too low (MgO), and seven faces' affinities 0.3 and 0.4 eV off on average, and up to 0.9 and 1.2; the surface energy is untested."}, "notes": ["The band edges are the crystal's own, and leave out the face's states in the gap, which either side may hold.", "The cut breaks 10.7 Sr–P (3.29 Å), 5.3 Ca–P (3.08 Å), 2.7 Ca–O (2.28 Å) and 2.7 Sr–O (2.71 Å) bonds per nm², for the two new faces together.", "The slab's two sides differ, so its energy and stress are their means, and any pair of numbers is in the order of the terminations.", "The slab is bare and stoichiometric. A learned potential (PET-OMat) chose its cut and starting positions, from which r²SCAN relaxed it, with its middle held. A reconstruction may have been missed.", "The remaining notes are on the crystal's structure and ground state.", "The gap in r²SCAN is typically 20 to 30% too narrow, by our tests."], "caution": "Some of these results are doubtful; see the notes after them.", "values": {"mean_surface_energy_J_per_m2": 0.91, "ionisation_energy_eV": [2.57, 2.67], "electron_affinity_eV": [1.06, 1.16], "ionisation_energy_hse06_eV": [2.78, 2.89], "electron_affinity_hse06_eV": [0.9, 1.01], "empty_surface_states_below_conduction_bottom_eV": 0.15, "mean_tensile_surface_stress_averaged_over_directions_N_per_m": 0.6, "outer_atoms_move_out_from_slab_middle_A": [{"Ca": -0.04, "O": -0.06}, {"Sr": -0.4}]}, "structure": {"cell": {"a": 4.56, "c": 15.808}, "sites": [["Sr", "4e", 0, 0, 0.1716], ["Ca", "4c", 0, 0.5, 0], ["P", "4e", 0, 0, 0.369], ["O", "2a", 0, 0, 0]], "relaxed_in": "r²SCAN", "starting_structure": "a calculated one, made by putting other elements into a structure from the Materials Project or the Crystallography Open Database and relaxing it with the learned potential PET-OMat", "slab": {"atoms": 42, "thickness_A": 26.3, "surface_cell": {"a": 4.56, "b": 8.54, "gamma": 105.5}}}, "ground_state": {"method": "r²SCAN", "program": "dft", "energy_above_hull_meV_per_atom": 0, "magnetic_order": "none"}, "notes_on_the_results": {"notes": ["The lowest of the face's empty states lies only 1.22 eV under the lower of the two vacuum levels. If it's on that side, it may reach well outside the face.", "Another cut of this face gives 0.92 J/m²."]}, "run_times": {"this_property": ["The learned potential PET-OMat, first guess at the structure, which DFT may not use (7 atoms): 6 s on 4 vCPUs (AMD EPYC).", "The learned potential PET-OMat, screening and relaxations of candidate slabs, 3 runs (at most 128 atoms): from 45 s (1 face) to 2.1 min (13 faces) on 16 vCPUs, summing to 3.7 min.", "r²SCAN relaxation in a fixed cell (14 atoms, 16 k-points, cell with vacuum, 5 steps): 11 s on 4 vCPUs (AMD EPYC).", "r²SCAN relaxation in a fixed cell, 9 runs (cell with vacuum): from 8 s (21 atoms, 16 k-points, 2 steps) to 1.7 min (84 atoms, 9 k-points, 6 steps) on 16 vCPUs (AMD EPYC), summing to 7.1 min.", "r²SCAN single point, 9 runs: from 6 s (7 atoms, 100 k-points) to 29 s (28 atoms, 9 k-points, cell with vacuum) on 4 vCPUs (AMD EPYC), summing to 2.4 min.", "r²SCAN single point, 12 runs (cell with vacuum): from 14 s (56 atoms, 3 k-points) to 84 s (84 atoms, 14 k-points) on 16 vCPUs (AMD EPYC), summing to 7.9 min.", "r²SCAN single point with band energies, 5 runs (cell with vacuum): from 12 s (21 atoms, 25 k-points, bands at 17 k-points) to 2.2 min (84 atoms, 14 k-points, bands at 13 k-points) on 16 vCPUs (AMD EPYC), summing to 8.2 min.", "r²SCAN single point with band energies (7 atoms, 75 k-points, bands at 1 k-point): 4 s on 4 vCPUs (AMD EPYC).", "HSE06 single point with band energies (7 atoms, 75 k-points, bands at 1 k-point): 16 s on 16 vCPUs (AMD EPYC).", "HSE06 single point, 5 runs (cell with vacuum): from 9 s (14 atoms, 9 k-points) to 2.4 min (56 atoms, 4 k-points) on 16 vCPUs (AMD EPYC), summing to 6.5 min.", "Together these used 9.1 vCPU-hours.", "These runs were for 5 cuts of its faces together."]}}